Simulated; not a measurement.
{"formula": "TiICl2", "space_group": "Amm2", "property": "band gap", "method": {"name": "HSE06, without phonons or spin–orbit coupling, but for the values that name the coupling", "program": "dft", "known_error": "In our tests on 44 magnetic insulators of 3d metals, HSE06 missed the measured gap, mostly an edge of absorption, by 0.7 eV on average, and was usually too wide."}, "notes": ["Whether the gap is direct is judged in the zone of the magnetic cell, which is twice as large as the crystal's primitive cell and folds its bands.", "HSE06 can hold up moments and open a false gap in a compound that is really a metal, as many with one d electron or a mixed valence are.", "That is with the moments along c, and is only an estimate, since a magnet's band edges may be other states in the two methods.", "The remaining notes are on the crystal's structure and ground state.", "r²SCAN+U+rVV10 can choose the wrong magnetic order, or give one to a crystal that really has none.", "A U can give moments to a compound with one d electron that really has none, as it does the metal SrVO₃, and VO₂, whose ions really pair."], "structure": {"cell": {"a": 6.103, "b": 12.195, "c": 6.502}, "sites": [["Ti", "4c", 0.2564, 0, 0], ["I", "4d", 0, 0.1618, 0.1852], ["Cl", "2a", 0, 0, 0.7127], ["Cl", "2b", 0.5, 0, 0.2942], ["Cl", "4e", 0.5, 0.1355, 0.8428]], "relaxed_in": "r²SCAN+U+rVV10 (U = 1.4 eV on Ti)", "starting_structure": "a calculated one from the Open Quantum Materials Database"}, "values": {"band_gap_eV": 2.37, "gap_type": "indirect, but nearly direct", "least_direct_gap_eV": 2.4, "band_gap_with_spin_orbit_eV": 2.35, "sizes_of_the_largest_moments_within_atomic_spheres_μB": {"Ti": 0.74}}, "ground_state": {"method": "r²SCAN+U+rVV10", "program": "dft", "energy_above_hull_meV_per_atom": 45, "band_gap_eV": 1.55, "band_gap_with_spin_orbit_eV": 1.53, "magnetic_order": "antiferromagnetic"}, "notes_on_the_results": {"notes": ["The gap with spin–orbit coupling is HSE06's, less the 0.02 eV that the coupling takes from the gap in r²SCAN+U+rVV10 on this structure."]}, "run_times": {"this_property": ["HSE06 single point with band energies (16 atoms, 18 k-points, bands at 9 k-points, spin-polarised): 1.9 min on 16 vCPUs (Intel Xeon)."]}}